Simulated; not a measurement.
{"formula": "HfRhBi", "space_group": "F-43m", "property": "phonon spectrum", "method": {"name": "harmonic phonons by finite displacements in r²SCAN", "program": "The DFT code for the forces and phonopy 4.13 for the interpolation, with our own scripts for the force constants and sums", "known_error": "In our tests of r²SCAN on insulators without moments, the highest optical frequency at Γ, without any longitudinal shift, was typically 1.3% from the measured one (91 crystals) and the entropy at 298 K 1.2% (62), with nine in ten within about 6 and 4%, but one soft polar mode was 30% too low."}, "notes": ["The force constants are from frozen waves at 6 distinct wavevectors, on a superlattice that is at least 12 Å across.", "The LO–TO splitting is from Born charges and ε∞ found by perturbation theory with r²SCAN.", "The optical frequencies at Γ are without the shift of the longitudinal modes.", "The sums over the modes are given whether or not the crystal survives to each temperature, and leave out anharmonicity and thermal expansion.", "An instability between the calculated wavevectors could be missed, as could a weak one to a uniform strain.", "The Debye temperature is that of a Debye spectrum with the same mean frequency, and can lie far from the usual one, which rests on the sound waves.", "The dispersion's lines are in the reciprocal axes of the conventional cell, and run from Γ up to the wave that doubles the primitive cell. A point with * is interpolated, which is least sure for the lowest branches, and can make a real mode imaginary. At ζ = 0 the longitudinal modes have their shift for that direction.", "The vibrations are calculated without spin–orbit coupling, which can shift them with such heavy atoms.", "The remaining notes are on the crystal's structure and ground state.", "The ground state's two gaps alone don't show whether spin–orbit coupling has inverted the bands.", "Without spin–orbit coupling, the gap in r²SCAN of a compound of Pb, Bi or Po can be far wider than the real one, as it is in PbTe and Bi₂Te₃."], "values": {"has_imaginary_modes": false, "highest_frequency_cm-1": 214, "optical_frequencies_at_gamma_cm-1": [136, 136, 136, 185, 185, 185], "highest_longitudinal_frequency_at_gamma_cm-1": 213, "frequencies_at_zone_boundary_cm-1": {"X": [77, 77, 86, 129, 129, 161, 178, 178, 195], "L": [79, 79, 117, 117, 122, 141, 181, 181, 192]}, "dispersion_cm-1": {"(ζ, 0, 0)": {"ζ = 0": [0, 0, 0, 136, 136, 137, 185, 185, 213], "ζ = 1/4*": [27, 27, 54, 131, 136, 136, 184, 184, 213], "ζ = 1/2": [51, 51, 103, 114, 136, 136, 181, 181, 212], "ζ = 3/4*": [70, 70, 95, 133, 133, 142, 179, 179, 205], "ζ = 1": [77, 77, 86, 129, 129, 161, 178, 178, 195]}, "(ζ, ζ, 0)": {"ζ = 0": [0, 0, 0, 136, 136, 137, 185, 185, 213], "ζ = 1/4*": [39, 40, 73, 130, 131, 139, 183, 185, 210], "ζ = 1/2": [71, 78, 111, 114, 129, 142, 178, 182, 199], "ζ = 3/4*": [83, 86, 92, 117, 136, 155, 174, 179, 194], "ζ = 1": [77, 77, 86, 129, 129, 161, 178, 178, 195]}, "(ζ, ζ, ζ)": {"ζ = 0": [0, 0, 0, 136, 136, 137, 185, 185, 213], "ζ = 1/8*": [24, 24, 47, 134, 134, 137, 185, 185, 211], "ζ = 1/4*": [48, 48, 88, 130, 130, 135, 184, 184, 207], "ζ = 3/8*": [69, 69, 116, 122, 122, 135, 182, 182, 198], "ζ = 1/2": [79, 79, 117, 117, 122, 141, 181, 181, 192]}}, "density_of_states": {"bin_width_cm-1": 20, "percent_of_modes": [0, 1, 3, 11, 13, 10, 22, 6, 10, 19, 4]}, "mean_frequency_cm-1": 133, "mean_frequency_by_element_cm-1": {"Hf": 120, "Rh": 165, "Bi": 114}, "debye_temperature_of_the_mean_frequency_K": 255, "widest_gap_cm-1": 6, "branch_groups": [{"branches": 8, "range_cm-1": [0, 186], "kinetic_energy_percent": {"Hf": 37, "Bi": 36, "Rh": 27}}, {"branches": 1, "range_cm-1": [192, 214], "kinetic_energy_percent": {"Rh": 81, "Bi": 11}}], "zero_point_energy_meV_per_atom": 24.7, "vibrational_free_energy_meV_per_atom": {"50 K": 24, "100 K": 19, "200 K": -4, "298 K": -38, "600 K": -188, "1000 K": -446}, "vibrational_entropy_J_per_K_mol_atoms": {"50 K": 4.5, "100 K": 14.3, "200 K": 28.9, "298 K": 38.3, "600 K": 55.3, "1000 K": 68.0}, "isochoric_heat_capacity_J_per_K_mol_atoms": {"50 K": 9.4, "100 K": 18.3, "200 K": 23.0, "298 K": 24.0, "600 K": 24.7, "1000 K": 24.9}, "isochoric_specific_heat_at_298_K_J_per_g_K": 0.147, "mean_on_site_force_constant_N_per_m": {"Hf": 164, "Rh": 175, "Bi": 180}, "rms_displacement_along_one_axis_at_298_K_Å": {"Hf": 0.067, "Rh": 0.069, "Bi": 0.068}, "rms_displacement_along_one_axis_at_0_K_Å": {"Hf": 0.03, "Rh": 0.034, "Bi": 0.029}}, "structure": {"cell": {"a": 6.379}, "sites": [["Hf", "4a", 0, 0, 0], ["Rh", "4c", 0.25, 0.25, 0.25], ["Bi", "4b", 0.5, 0.5, 0.5]], "relaxed_in": "r²SCAN", "starting_structure": "a calculated one, made by putting other elements into a structure from the Materials Project or the Crystallography Open Database and relaxing it with the learned potential PET-OMat"}, "ground_state": {"method": "r²SCAN", "program": "dft", "energy_above_hull_meV_per_atom": 0, "magnetic_order": "none"}, "notes_on_the_results": {"notes": ["The zone's boundary is listed only where a wave doubles the cell. The softest mode there has 63% of its kinetic energy on Bi, 23% on Hf and 14% on Rh, and moves the atoms mostly across the wavevector. Bi moves furthest."]}, "run_times": {"this_property": ["r²SCAN single point, 3 runs (3 atoms, 1,024 k-points): 8 to 34 s each on 4 vCPUs (AMD EPYC), summing to 74 s.", "r²SCAN single point, 12 runs: from 15 s (6 atoms, 512 k-points) to 45 s (12 atoms, 256 k-points) on 16 vCPUs (AMD EPYC), summing to 6.0 min.", "r²SCAN DFPT permittivity and Born charges with their ground state (3 atoms, 8×8×8 k-mesh, 12×12×12 k-mesh for the density and further k-points of its own for the field's response): 39 s on 4 vCPUs (AMD EPYC).", "phonopy, phonon spectrum and thermal properties from given force constants (3 atoms): 2 s on 4 vCPUs (AMD EPYC).", "phonopy, phonon density of states from given force constants (3 atoms): 2 s on 4 vCPUs (AMD EPYC).", "phonopy, phonon dispersion from given force constants (3 atoms): 2 s on 4 vCPUs (AMD EPYC).", "Together these used 1.7 vCPU-hours."]}}